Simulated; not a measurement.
{"formula": "Ag3Sc(AsO4)2", "space_group": "C2/m", "property": "lattice thermal conductivity", "of": {"temperature_K": 300}, "method": {"name": "harmonic phonons by finite displacements in r²SCAN", "program": "Our DFT code for the forces and phonopy 4.13 for the interpolation, with our own scripts for the force constants and sums", "known_error": "In our tests of r²SCAN, 11 of 136 crystals with a measured structure had an imaginary mode, and in 7 crystals whose lowest mode was at 20i to 73i cm⁻¹, VASP's lay within 9 cm⁻¹ of it."}, "notes": ["Wavevectors q are in the reciprocal axes of the conventional cell.", "The remaining notes are on the crystal's structure and ground state.", "r²SCAN puts Cu's and Ag's filled d levels too high, so such a compound's gap is typically 0.8 to 1.5 eV too narrow, and can close."], "values": {"conductivity_W_per_m_K": null}, "structure": {"cell": {"a": 9.068, "b": 5.736, "c": 7.207, "beta": 94.28}, "sites": [["Ag", "2a", 0, 0, 0], ["Ag", "4i", 0.3265, 0, 0.8006], ["Sc", "2c", 0, 0, 0.5], ["As", "4i", 0.3407, 0, 0.2904], ["O", "4i", 0.2281, 0, 0.4659], ["O", "4i", 0.2403, 0, 0.0852], ["O", "8j", 0.0442, 0.2647, 0.7003]], "relaxed_in": "r²SCAN", "starting_structure": "a calculated one, made by putting other elements into a structure from the Materials Project or the Crystallography Open Database and relaxing it with the learned potential PET-OMat"}, "ground_state": {"method": "r²SCAN", "program": "our DFT code", "energy_above_hull_meV_per_atom": 17, "magnetic_order": "none"}, "notes_on_the_results": {"notes": ["No conductivity was calculated, since the Boltzmann equation needs every phonon to be real.", "There are imaginary modes at 3 of the 6 wavevectors that were calculated. The lowest calculated mode is 66i cm⁻¹ at the zone-boundary point q = (1, 0, 0). It has 94% of its kinetic energy on O. O moves furthest. So the crystal would distort at 0 K, unless zero-point motion prevents it. Heat can make such a structure stable, which harmonic phonons can't show."]}, "run_times": {"this_property": ["Our DFT code, r²SCAN single point (14 atoms, 144 k-points): 19 s on 4 vCPUs (AMD EPYC).", "Our DFT code, r²SCAN single point, 117 runs: from 7 s (14 atoms, 144 k-points) to 29 s (28 atoms, 72 k-points) on 16 vCPUs (AMD EPYC), summing to 40 min.", "Our DFT code, r²SCAN DFPT permittivity and Born charges with their ground state (14 atoms, 75 k-points, further k-points of its own for the field's response): 47 s on 16 vCPUs (AMD EPYC).", "phonopy, phonon spectrum and thermal properties from given force constants (14 atoms): 4 s on 4 vCPUs (AMD EPYC).", "phonopy, phonon density of states from given force constants (14 atoms): 2 s on 4 vCPUs (AMD EPYC).", "Together these used 11 vCPU-hours."]}}